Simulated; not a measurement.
{"formula": "C2H6F3NOSi", "space_group": "P2_1/c", "property": "Bader charges", "method": {"name": "r²SCAN+rVV10, with Bader's analysis of the density", "program": "our DFT code", "known_error": "In our tests on over 100 crystals, our DFT code's and VASP's mean charges of an element differed by 0.01 e in the median, and by about 0.3 e at most, in perchlorates, where our DFT code's match a calculation with all the electrons."}, "notes": ["A Bader charge is not an oxidation state: in a salt it's usually smaller, and in an alloy it also counts how the atoms share the space.", "Our own script averages the atoms' charges, and gives any maximum of the density on a bond between two like atoms of a non-metal or metalloid to those atoms.", "The remaining notes are on the crystal's structure and ground state.", "In a crystal of molecules, the gap in r²SCAN+rVV10 was typically 35 to 45% narrower than by G₀W₀ in our tests."], "values": {"mean_charges_e": {"N": -0.83, "H": 0.07, "Si": 3.37, "C": 0.31, "O": -0.99, "F": -0.87}, "mean_basin_volumes_Å3": {"N": 9.1, "H": 6.0, "Si": 2.6, "C": 9.1, "O": 16.1, "F": 17.0}}, "structure": {"cell": {"a": 5.676, "b": 9.552, "c": 10.354, "beta": 107.68}, "sites": [["N", "4e", 0.1753, 0.1389, 0.2731], ["H", "4e", 0.0302, 0.5392, 0.1164], ["H", "4e", 0.0161, 0.1939, 0.0693], ["H", "4e", 0.0069, 0.0135, 0.1101], ["H", "4e", 0.1975, 0.6328, 0.3465], ["H", "4e", 0.1974, 0.5649, 0.8417], ["H", "4e", 0.2913, 0.0634, 0.4715], ["Si", "4e", 0.4297, 0.2191, 0.8079], ["C", "4e", -0.0133, 0.12, 0.1428], ["C", "4e", 0.1567, 0.0379, 0.3749], ["O", "4e", 0.1507, 0.2161, 0.8252], ["F", "4e", 0.359, 0.6866, 0.0955], ["F", "4e", 0.4529, 0.2177, 0.6586], ["F", "4e", 0.4679, 0.5661, 0.6421]], "relaxed_in": "r²SCAN+rVV10", "starting_structure": "a measured one from the Crystallography Open Database"}, "ground_state": {"method": "r²SCAN+rVV10", "program": "our DFT code", "energy_above_hull_meV_per_atom": 318, "magnetic_order": "none"}, "notes_on_the_results": {"notes": ["The remaining notes are on the crystal's structure and ground state.", "Its volume ends 9% smaller than in the measured structure from which it began. The calculation leaves out thermal and zero-point expansion."]}, "run_times": {"this_property": ["Our DFT code, r²SCAN+rVV10 single point with Bader charges (56 atoms, 72 k-points): 38 s on 16 vCPUs (Intel Xeon)."]}}